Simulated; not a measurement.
{"formula": "AmZr2F12", "space_group": "C2/m", "property": "orbital make-up of the electronic states", "method": {"name": "r²SCAN, with Löwdin's projections of the states", "program": "our DFT code", "known_error": "In our tests on 61 crystals, our DFT code and VASP agreed within 0.05 eV on a centre and 1 point on a share nine times in ten, but another choice of orbitals often changes a share by 10 to 60% of itself, and typically moves a centre by 0.1 eV, or by 0.3 for an early metal's d and 0.7 for a metal's p."}, "notes": ["Our DFT code projects the states on free atoms' orbitals, made orthogonal by Löwdin's method, and our own script averages over energy, so counts and shares are approximate.", "A shell's centre is the mean energy of the middle 80% of its filled states, over all its element's atoms, and its marks are the means around their 10% and 90% points. Its count includes its share of the bonds, so a formally empty shell has one too.", "What a shell has below the lowest energy that is counted, as in the 2s bands of N, O and F, is left out, so its count can be short.", "Energies are from the valence-band top, and states are counted down to −12 eV. A shell may have gaps between its marks, so its centre is a mean and needn't be a level. Weight in a distant band can pull a mark far out, and the centre too.", "In reality the 5f states of Am are much changed by spin–orbit coupling and by correlation, which are left out, so their figures are only a rough guide.", "The shares of the highest filled and the lowest empty state are means over any states that are degenerate with them. Those within 0.3 eV can differ, since a flatter band nearby can outweigh that state.", "The rest of the states lies in shells that aren't named, such as most elements' outer s, or in no orbital, as between the atoms. Most metals' empty p shells aren't projected on, so their neighbours' counts and shares take in part of that weight.", "The d shell of Am is wide enough to take in part of the neighbours' states, so its weight in the filled states can be too high.", "The remaining notes are on the crystal's structure and ground state.", "Nearly all the compounds of Am from which the hull is built are copies of like elements' compounds, so a missing competing phase is likelier than usual.", "A partly filled 5f shell has several states in r²SCAN, and a calculation can end in one that is up to 0.1 eV per atom above the lowest, with another gap and another ranking of the magnetic orders. In our tests against measurement, r²SCAN bound trivalent americium too weakly, by about 0.8 eV for each Am atom, and tetravalent by 0.4. So it can make americium divalent where it really isn't.", "r²SCAN puts the filled 5f levels of americium too high and the empty ones too low, so the real gap may be much wider than r²SCAN's, as it was by 1.5 to 2 eV in our tests of three dioxides.", "With spin–orbit coupling a gap in r²SCAN is usually too narrow, so it needn't be nearer the real one than the gap without.", "r²SCAN can choose the wrong magnetic order, or give one to a crystal that really has none."], "caution": "The crystal's structure or ground state is in some doubt; see the notes after the results.", "values": {"filled_shells": {"Am 6d": {"electrons_per_atom": 1.1, "centre_eV": -3.77, "lower_mark_eV": -4.6, "upper_mark_eV": -2.3}, "Am 5f": {"electrons_per_atom": 5.5, "centre_eV": -1.23, "lower_mark_eV": -3.3, "upper_mark_eV": -0.1}, "Zr 4d": {"electrons_per_atom": 1.4, "centre_eV": -3.91, "lower_mark_eV": -4.7, "upper_mark_eV": -2.4}, "F 2p": {"electrons_per_atom": 5.5, "centre_eV": -2.57, "lower_mark_eV": -4.3, "upper_mark_eV": -1.1}}, "shares_within_0.3_eV_of_the_valence_band_top_percent": {"Am 5f": 78, "F 2p": 19, "the rest": 2}, "shares_within_0.3_eV_of_the_conduction_band_bottom_percent": {"Am 5f": 84, "F 2p": 13, "Zr 4d": 1, "the rest": 2}, "shares_of_the_highest_filled_state_percent": {"Am 5f": 76, "F 2p": 22, "the rest": 2}, "shares_of_the_lowest_empty_state_percent": {"Am 5f": 88, "F 2p": 9, "Zr 4d": 1, "the rest": 2}, "other_spins_edge_below_the_valence_band_top_eV": 0.83, "other_spins_edge_above_the_conduction_band_bottom_eV": 1.86, "top_and_bottom_have_opposite_spins": false}, "structure": {"cell": {"a": 12.479, "b": 10.28, "c": 7.844, "beta": 128.6}, "sites": [["Am", "4g", 0, 0.2222, 0], ["Zr", "4i", 0.1893, 0, 0.5674], ["Zr", "4i", 0.3511, 0, 0.2229], ["F", "2a", 0, 0, 0], ["F", "2c", 0, 0, 0.5], ["F", "4h", 0, 0.3844, 0.5], ["F", "4i", 0.2252, 0, 0.862], ["F", "4i", 0.2908, 0, 0.4323], ["F", "8j", 0.0614, 0.3706, 0.8654], ["F", "8j", 0.0752, 0.1397, 0.326], ["F", "8j", 0.1844, 0.3451, 0.2797], ["F", "8j", 0.2095, 0.1455, 0.1092]], "relaxed_in": "r²SCAN", "starting_structure": "a guess, made by putting other elements into another crystal's structure, with its cell estimated from like compounds, by learned potentials and a fit to DFT's volumes"}, "ground_state": {"method": "r²SCAN", "program": "our DFT code", "energy_above_hull_meV_per_atom": 12, "magnetic_order": "ferromagnetic", "kind_of_order_is_decided_in_this_method": false}, "notes_on_the_results": {"notes": ["The remaining notes are on the crystal's structure and ground state.", "The ground state's moments on americium are the spins alone, without the orbital moments that spin–orbit coupling brings. The real moments on americium, and their order, may be quite different, or they may vanish.", "The magnetic order is undecided, since the lowest states are too close to rank with confidence.", "A distortion to a lower symmetry shifts atoms by up to 0.07 Å, which is averaged out in the structure that is given."]}, "run_times": {"this_property": ["Our DFT code, r²SCAN single point with density of states (60 atoms, 48 k-points, 320-point k-mesh for the density of states, spin-polarised): 40 min on 16 vCPUs (Intel Xeon)."]}}